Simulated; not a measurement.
{"formula": "CaCu3Ga2Ta2O12", "space_group": "Pn-3", "property": "band gap", "method": {"name": "HSE06, without phonons or spin–orbit coupling, but for the values that name the coupling", "program": "dft", "known_error": "In our tests on nine magnetic oxides of copper, HSE06's gap was always wider than the measured one, by 1.4 eV on average."}, "notes": ["Excitations within a partly filled d shell can absorb light far below this gap.", "That is with the moments along c, and is only an estimate, since a magnet's band edges may be other states in the two methods.", "The remaining notes are on the crystal's structure and ground state.", "r²SCAN can choose the wrong magnetic order, or give one to a crystal that really has none."], "structure": {"origin_choice": 2, "cell": {"a": 7.458}, "sites": [["Ca", "2a", 0.25, 0.25, 0.25], ["Cu", "6d", 0.25, 0.75, 0.75], ["Ga", "4b", 0, 0, 0], ["Ta", "4c", 0.5, 0.5, 0.5], ["O", "24h", 0.0539, 0.5731, 0.7496]], "relaxed_in": "r²SCAN", "starting_structure": "a calculated one from the Open Quantum Materials Database"}, "values": {"band_gap_eV": 3.83, "gap_type": "direct", "valence_top_at": "M", "conduction_bottom_at": "M", "least_direct_gap_eV": 3.83, "band_gap_with_spin_orbit_eV": 3.82, "sizes_of_the_largest_moments_within_atomic_spheres_μB": {"Cu": 0.74}}, "ground_state": {"method": "r²SCAN", "program": "dft", "energy_above_hull_meV_per_atom": 47, "band_gap_eV": 1.64, "band_gap_with_spin_orbit_eV": 1.63, "magnetic_order": "antiferromagnetic"}, "notes_on_the_results": {"notes": ["The gap with spin–orbit coupling is HSE06's, less the 0.01 eV that the coupling takes from the gap in r²SCAN on this structure."]}, "run_times": {"this_property": ["HSE06 single point with band energies (40 atoms, 3×3×3 k-mesh, bands at 3 k-points, spin-polarised): 62 s on 32 vCPUs (AMD EPYC)."]}}